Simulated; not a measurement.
{"formula": "Ge2SeS3", "space_group": "Cm", "property": "second-order optical susceptibility", "method": {"name": "r²SCAN perturbation theory to third order, for the electrons at low frequency with the ions held, on the structure from r²SCAN+rVV10", "program": "The DFT code, with our own scripts for the figures over directions", "known_error": "In our tests on 17 crystals with gaps over 1.5 eV in r²SCAN, a main entry was typically 15% from the one measured with infrared light and at worst 3 times it, in NaNO₂, and small entries were far rougher."}, "notes": ["The response has local fields but no excitons, and keeps r²SCAN's own gap, which is about 1.9 eV on its k-mesh, though a mesh can miss the band edges.", "d is half of χ⁽²⁾, in Voigt's notation with x along a, y along b and z normal to both. Symmetry, and Kleinman's at low frequency, gives the entries that aren't listed, and all change sign in the inverted crystal.", "A powder's d is Kurtz and Perry's root mean square over orientations, which ignores phase matching. The largest d is a size, without its sign.", "The remaining notes are on the crystal's structure and ground state.", "The gap in r²SCAN+rVV10 is typically 20 to 30% too narrow, by our tests."], "values": {"powder_d_pm_per_V": 2.17, "largest_d_with_pump_and_harmonic_polarised_alike_pm_per_V": 3.32, "light_polarised_for_that_d": "at θ = 54° from z and φ = 70° from x", "d_pm_per_V": {"d32": 2.56, "d11": 1.94, "d13": 0.88, "d12": 0.61, "d31": 0.41, "d33": 0.36}, "refractive_indices_for_light_polarised": {"at θ = 57° from z and φ = 180° from x": 1.952, "at θ = 33° from z and φ = 0° from x": 2.073, "along b": 2.485}, "miller_ratio_pm_per_V": 0.041}, "structure": {"cell": {"a": 10.684, "b": 5.924, "c": 6.087, "beta": 123.72}, "sites": [["Ge", "4b", 0, 0.2481, 0], ["Se", "2a", 0.367, 0, 0.6424], ["S", "2a", 0.1325, 0, 0.9321], ["S", "2a", 0.6237, 0, 0.3258], ["S", "2a", 0.8732, 0, 0.0813]], "relaxed_in": "r²SCAN+rVV10", "starting_structure": "a calculated one from the Open Quantum Materials Database"}, "ground_state": {"method": "r²SCAN+rVV10", "program": "dft", "energy_above_hull_meV_per_atom": 42, "magnetic_order": "none"}, "notes_on_the_results": {"notes": ["Miller's ratio is the powder's d over the cube of the mean linear susceptibility. The run bounds its own numerical error at 0.02 pm/V in an entry of d."]}, "run_times": {"this_property": ["r²SCAN DFPT Raman tensors and χ⁽²⁾ with their ground state (6 atoms, 4×4×4 k-mesh, further k-points of its own for the field's response): 63 s on 16 vCPUs (AMD EPYC)."]}}